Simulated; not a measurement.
{"formula": "CuNbO3", "space_group": "R-3c", "property": "dielectric response", "method": {"name": "r²SCAN perturbation theory, at 0 K", "program": "dft", "known_error": "In our tests against measurements, in r²SCAN, electronic permittivities over 5, in transition metals' compounds, were typically 16% too high (12 crystals)."}, "notes": ["In our tests on crystals that have gaps under 1.5 eV and no Pb or Bi, the electronic permittivity was up to 40% off.", "Our six compounds of Cu had electronic permittivities 15 to 38% too high.", "The indices and the reflectance, at normal incidence, hold well below the gap and above the vibrations, and the polarisability is by Clausius and Mossotti's relation. A single permittivity is a mean over directions, and the single index and the reflectance follow from the mean electronic permittivity. The principal indices are listed lowest first, and the birefringence is their spread.", "Tensors have x along a and y in the plane of a and b, and a Born tensor is that of the atom at its site's listed position, with a row for each direction of the field.", "The listed frequencies are harmonic, at Γ and transverse, with each degenerate set given once, and a negative one is imaginary. Stability away from Γ wasn't calculated.", "The remaining notes are on the crystal's structure and ground state.", "r²SCAN binds monovalent Cu in oxides too weakly against divalent Cu and the metal, by about 0.1 eV for each Cu atom in our test against measurement. So it makes Cu₂O unstable against CuO and Cu, though the real one is stable.", "r²SCAN puts Cu's and Ag's filled d levels too high, so such a compound's gap is typically 0.8 to 1.5 eV too narrow, and can close."], "caution": "Some of these results are doubtful; see the notes after them.", "values": {"static_permittivity": null, "electronic_permittivity": 12.0, "ionic_permittivity": null, "refractive_index": 3.47, "principal_refractive_indices": [3.452, 3.452, 3.503], "birefringence": 0.051, "reflectance_below_the_gap": 0.305, "electronic_polarisability_Å3_per_formula_unit": 10.3, "static_permittivity_tensor": null, "electronic_permittivity_tensor": [[11.9, 0, 0], [0, 11.9, 0], [0, 0, 12.3]], "born_charges_e": [{"site": "Cu", "mean": 0.77, "tensor": [[0.65, 0, 0], [0, 0.65, 0], [0, 0, 1.01]]}, {"site": "Nb", "mean": 9.65, "tensor": [[9.27, -1.38, 0], [1.38, 9.27, 0], [0, 0, 10.4]]}, {"site": "O", "mean": -3.47, "tensor": [[-1.93, 0, 0], [0, -4.69, -2.13], [0, -2.67, -3.8]]}], "infrared_active_frequencies_cm-1": [-119, -96, 85, 116, 248, 326, 415, 475], "permittivity_that_each_adds": null, "other_optical_frequencies_cm-1": [84, 128, 195, 313, 367, 432, 444, 468, 515, 792], "highest_polar_longitudinal_frequency_cm-1": 662}, "structure": {"cell": {"a": 5.179, "c": 14.231}, "sites": [["Cu", "6a", 0, 0, 0.25], ["Nb", "6b", 0, 0, 0], ["O", "18e", 0.3809, 0, 0.25]], "relaxed_in": "r²SCAN", "starting_structure": "a calculated one from the Open Quantum Materials Database"}, "ground_state": {"method": "r²SCAN", "program": "dft", "energy_above_hull_meV_per_atom": 81, "magnetic_order": "none"}, "notes_on_the_results": {"notes": ["The least direct gap is only 0.47 eV in r²SCAN, whose gaps are usually too narrow, so the electronic permittivity and the figures that grow with it may be too large. In our tests r²SCAN's ε∞ was 7% above measurement in GaAs, but 29% in Cu₂O, whose band edge has d states.", "The static permittivity is too unsure to count as a result. A vibration at Γ is imaginary, at 119i cm⁻¹, so in r²SCAN the crystal would distort, unless zero-point motion or heat holds it. The ions' response holds only at a minimum. Moving the atoms along the vibration at 119i cm⁻¹ would lower the space group to R3c. From the electrons and the real vibrations alone, the static permittivity would be 62.4 in the plane of a and b and 54.2 along c, with a mean of 59.7. That leaves out a polar vibration that came out imaginary or at zero, so a real crystal's value may be far higher for a field along that vibration's dipole.", "The lowest optical vibration's kinetic energy is 53% O and 44% Nb, and the highest one's 100% O.", "The structure's symmetry forbids piezoelectricity.", "The remaining notes are on the crystal's structure and ground state.", "Another structure of this formula, a measured one (COD 1530352) in space group C2/m, lies 48 meV per atom below the crystal."]}, "run_times": {"this_property": ["r²SCAN DFPT Γ-point phonons, permittivity and Born charges with their ground state (10 atoms, 7×7×7 k-mesh, 9×9×9 k-mesh for the density and further k-points of its own for the field's response): 64 s on 16 vCPUs (Intel Xeon)."]}}